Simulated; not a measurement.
{"formula": "Cr23C6", "space_group": "Fm-3m", "property": "a structure, formation energy and energy above competing phases from up to four learned potentials", "method": {"name": "a look by learned potentials, starting from the crystal as relaxed in r²SCAN", "program": "UPET 0.3.1; MACE 0.3.16; ASE 3.30", "run_in": "the learned potential PET-OMATPES", "as_run": ["Learned potentials relaxed the crystal again, with its symmetry kept, so the structure and all values here come from their relaxations and not from DFT's. They give no moments and no gap. This is PET-OMATPES's structure."], "in_general": "Up to four learned potentials, and not DFT, relax the crystal, its elements and its likeliest competing phases: PET-MAD 1.6 and PET-OMATPES, which learned r²SCAN, and PET-OMat and MACE-MPA-0, which learned PBE. The first that suits it gives the values. None has dispersion or tells magnetic orders apart. For nine in ten dense, nonmagnetic crystals, volume was within 1% of r²SCAN's, and energy above competing phases within 25 meV per atom. ASE relaxes each structure, and our own scripts compare their energies. A gas is taken as a solid, with a fixed correction to r²SCAN's gas in the potentials that learned that functional.", "caveats": ["In our tests against r²SCAN, PET-OMATPES's formation energies were typically 0.2 eV too low for each Cr (with a scatter of 0.15)."]}, "notes": ["potential | learned from | space group | volume (Å³ per atom) | formation energy (eV per atom) | height above the lowest mixture (meV per atom)", "In our tests against r²SCAN, PET-OMATPES's formation energies were typically 0.2 eV too low for each Cr (with a scatter of 0.15).", "Fixed settings of the potentials' relaxations of a crystal and its competing phases, unless a run says otherwise: BFGS moves the atoms and the cell together, in steps of up to 0.15 Å, until the forces are under 0.003 eV/Å or ten energies in a row lie within 0.04 meV per atom. It stops after 300 steps, or fewer in a cell of over 20 atoms, and has then settled only if its energy moved by under 2 meV per atom in the last fifth of those steps."], "caution": "Some of these results are doubtful; see the notes after them.", "values": {"volume_in_a_learned_potential_at_its_own_relaxed_structure_in_Å³_per_atom": 9.96, "formation_energy_in_a_learned_potential_at_its_own_relaxed_structures_in_eV_per_atom": -0.085, "energy_above_competing_phases_in_a_learned_potential_at_its_own_relaxed_structures_in_meV_per_atom": -18}, "structure": {"cell": {"a": 10.715}, "sites": [["Cr", "4a", 0, 0, 0], ["Cr", "8c", 0.25, 0.25, 0.25], ["Cr", "32f", 0.3824, 0.3824, 0.3824], ["Cr", "48h", 0, 0.17, 0.17], ["C", "24e", 0.2733, 0, 0]], "relaxed_in": "r²SCAN", "starting_structure": "a measured one from the Crystallography Open Database"}, "notes_on_the_results": {"notes": ["Learned potentials relaxed the crystal again, with its symmetry kept, so the structure and all values here come from their relaxations and not from DFT's. They give no moments and no gap. This is PET-OMATPES's structure.", "Relaxed Cr₂₃C₆: space group Fm-3m, 29 atoms in the primitive cell, 9.96 Å³ per atom, 7.29 g/cm³", "{\"group\": \"Fm-3m\", \"cell\": {\"a\": 10.494}, \"sites\": [[\"Cr\", \"4a\", 0, 0, 0], [\"Cr\", \"8c\", 0.25, 0.25, 0.25], [\"Cr\", \"32f\", 0.3806, 0.3806, 0.3806], [\"Cr\", \"48h\", 0, 0.1704, 0.1704], [\"C\", \"24e\", 0.278, 0, 0]]}", "Neighbours: Cr1 has 12 Cr at 2.53 Å [cuboctahedron]. Cr2 has 16 Cr (4 at 2.37 and 12 at 2.88 Å). Cr3 has 3 C at 2.07 Å and 10 Cr (1 at 2.37, 3 at 2.51 and 6 at 2.59 Å). Cr4 has 2 C at 2.11 Å (155° apart) and 12 Cr at 2.36 to 2.88 Å. C has 8 Cr (4 at 2.07 and 4 at 2.11 Å) [CCr₈ square antiprism].", "PET-OMATPES | r²SCAN | Fm-3m | 9.96 | −0.085 | −18", "PET-OMat | PBE | Fm-3m | 10.09 | −0.090 | −24", "MACE-MPA-0 | PBE | Fm-3m | 10.06 | −0.076 | −19", "Each potential's energies are on its own scale. It relaxed the elements too, and the listed phases that were likeliest to compete: 3 compounds of other formulas. In PET-OMATPES the energy above these competing phases is −18 meV per atom, which is the height above the mixture.", "PET-MAD is left out, since it learned from calculations without spin. Given the above, the following numbers count as no result, and can be far off. PET-MAD gave a volume of 10.01 Å³ per atom, a formation energy of −0.070 eV per atom and a height of −6 meV per atom above the lowest mixture.", "In PET-OMATPES, MACE-MPA-0 and PET-MAD, the lowest mixture is 52% Cr₃C₂ (from the Materials Project, space group Pnma) and 48% elemental Cr (space group Im-3m), by atoms. In PET-OMat, it is 62% Cr₂C (structure by analogy, space group Pbcn) and 38% elemental Cr (space group Im-3m), by atoms.", "Relaxing the crystal took 5 steps in PET-OMATPES (from PET-OMat's result), 6 steps in PET-OMat and 6 steps in MACE-MPA-0."]}, "run_times": {"this_calculation": ["The learned potentials MACE-MPA-0, PET-MAD, PET-OMat and PET-OMATPES, relaxation in each, 8 runs: from 23 s (1 atom) to 47 s (29 atoms) on 4 vCPUs (AMD EPYC), summing to 4.4 min."]}}